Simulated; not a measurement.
{"material": "amorphous Zr₀.₆Ga₀.₄O₁.₈ on Si", "family": "amorphous insulators on silicon, germanium and other cubic channels", "design": {"channel": "Si", "host": "Zr", "guest": "Ga", "share": 0.4, "nitrogen": 0}, "what": "band alignment of amorphous Zr₀.₆Ga₀.₄O₁.₈ and Si(001), as the mean of 10 stacks", "method": "A stack is periodic, with two abrupt interfaces on Si(001), and has no native oxide, interlayer, hydrogen or fixed charge. The insulator has just enough extra anions to take the electrons of the faces' cut bonds. The insulator was melted and quenched between the faces by the learned potential PET-MAD, with every mass set to 25 u, under restraints that keep the channel whole, its back bonds free of anions, the anions apart and the film unpolarised. Then r²SCAN relaxed it for up to about eight steps at one k-point, with the channel's inner planes held, and lined up the two sides by the potentials at their atoms. The insulator's edges are medians over 6 cells of the glass alone, which PET-MAD quenched and r²SCAN relaxed. They are from PBE0 with 1/ε∞ of exact exchange, in one snapshot of PET-MAD's zero-point and 300 K vibrations. The channel's edges are HSE06's at r²SCAN's lattice, with the valence edge raised as spin–orbit coupling raises r²SCAN's. The code is our DFT code, but for the channel's lattice and spin–orbit shift and the glass's ε∞, which are VASP's. The optical permittivity is from r²SCAN in VASP.", "check_against_measurements": {"summary": "This method failed its check, against internal photoemission from one group on 12 channels and photoemission from seven groups on silicon. Between channels, a change in the insulator's conduction edge over the channel's valence edge was 0.68 eV off (root mean square), where 0.5 was allowed and predicting no change gives 0.70. A change of insulator was 0.69 eV off for electrons, against 0.64, and 0.87 for holes, against 0.92. Without silica, both were about twice as far off as predicting no change. Against internal photoemission, the conduction edges of insulators other than silica lay 0.5 eV too low on silicon, on average, and 0.5 eV too high on germanium. Barriers for holes were 0.7 eV too high on average, and Al₂O₃'s and HfO₂'s on silicon 0.9 to 2.3 eV too high. Nine of the alloy channels weren't compared, SiGe among them. The channel's gap, which the barrier for electrons subtracts, is unchecked, as are the density, the permittivity and the bonds.", "properties": {}}, "caveats": ["The potential feels no long-range field, and it sets where the ions near the interface end up, and so the interface's dipole. Melting eight pairs again in r²SCAN moved their mean barriers by up to 0.7 eV, and the standard errors leave that out.", "A stack has a gap if r²SCAN gives it over 0.3 eV at its one k-point. The others are averaged in, and the mean is unsound if they are the majority.", "By our own rule, a cell is partly crystallised if its cations' strongest Bragg peak is over half a perfect crystal's. Glassy ones have 0.15 to 0.4 of it, and some lie between.", "The hybrid's gaps of these glasses can miss those of real films by about 2 eV either way. Silica's is 9.9 eV against a measured 8.9 (Afanas'ev and Stesmans, 2000)."], "why_null": "On silicon, melts by this potential put the conduction edges of Al₂O₃, AlN and ZrO₂ 0.9 to 1.7 eV below those from internal photoemission, so such melts' barriers are left null where the cations are mostly Al or mostly Zr.", "against_photoemission": "This very pair wasn't compared. In the check's ZrO₂ on Si, the insulator's conduction edge over the channel's valence edge is 0.57 eV below the median of 3 series of measurements (whose values span 1.0 eV), and the barrier for holes is 0.30 eV above the median of 3 series of measurements (whose values span 0.6 eV). This design may miss by another amount.", "percent_of_stacks_with_a_gap": 100.0, "channel_gap_ev": 1.117, "values": {"electron_barrier_ev": null, "hole_barrier_ev": null, "insulator_gap_ev": 5.523, "density_g_cm3": 5.222, "optical_permittivity": 4.176}, "standard_errors_of_sampling": {"electron_barrier_ev": null, "hole_barrier_ev": null, "insulator_gap_ev": 0.063, "density_g_cm3": 0.081, "optical_permittivity": 0.051}, "standard_deviation_between_stacks_ev": 0.189, "with_the_glass_edges_from": {"r2scan": {"electron_barrier_ev": null, "hole_barrier_ev": null}, "hse06": {"electron_barrier_ev": null, "hole_barrier_ev": null}, "dielectric_dependent_pbe0_at_rest": {"electron_barrier_ev": null, "hole_barrier_ev": null}}, "partly_crystallised_but_counted_with_the_rest": {"stacks": "0 of 10", "cells_of_the_glass": "1 of 6"}, "definitions": "The barrier for holes is the channel's valence edge less the insulator's, and that for electrons is the insulator's conduction edge less the channel's. By our own rule, the glass's valence edge passes over one filled level for every 20 anions, which in oxides usually puts it 0.2 to 0.7 eV under the highest, and with nitrogen can put it further. Its conduction edge passes over up to as many empty levels that are spread over fewer than ten atoms.", "run_times": ["r²SCAN and HSE06 on the channel's crystal in our DFT code (8 atoms): 26 s on 16 vCPUs (Intel Xeon).", "melt, quench and vibrations of the glass with PET-MAD, 6 runs (112 atoms): 2,018 to 3,136 s each on 4 vCPUs (AMD EPYC).", "r²SCAN relaxation of the glass in our DFT code, 6 runs (112 atoms): 100 to 1,210 s each on 16 vCPUs (AMD EPYC, Intel Xeon).", "levels of the glass in our DFT code, once with HSE06 and twice with dielectric-dependent PBE0, 6 runs (112 atoms): 332 to 694 s each on 16 vCPUs (AMD EPYC, Intel Xeon).", "melt and quench of the insulator on the channel with PET-MAD, 10 runs (216 atoms): 695 to 1,770 s each on 16 vCPUs (AMD EPYC, Intel Xeon).", "r²SCAN relaxation of the stack in our DFT code, 10 runs (216 atoms): 104 to 413 s each on 16 vCPUs (AMD EPYC, Intel Xeon)."]}